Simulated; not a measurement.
{"formula": "Ag2InGaO4", "space_group": "P-3m1", "property": "large polarons", "method": {"name": "r²SCAN, by Fröhlich's model and Feynman's solution of it, from the band masses, the Born charges and the vibrations at Γ", "program": "dft", "known_error": "In our tests on six simple semiconductors and halides, the electrons' coupling lay within 20% of the value that follows from measurements in five (listed by Devreese, arXiv:cond-mat/0004497) and was half of it in CuCl (whose measured phonon we took from memory), and holes, edges of d or f bands and compounds of Pb, Bi or Po weren't tested."}, "notes": ["Spin–orbit coupling is left out. Where an edge is made of the levels of In, other than s levels, it can change that carrier's mass severalfold, and the other values change with the mass.", "Masses are in electron masses, at the polar phonons' energy from each band edge, and α is the Fröhlich coupling. The model leaves out short-range forces, which can trap a carrier whatever its α.", "The remaining notes are on the crystal's structure and ground state.", "r²SCAN puts Cu's and Ag's filled d levels too high, so such a compound's gap is typically 0.8 to 1.5 eV too narrow, and can close."], "caution": "Some of these results are doubtful; see the notes after them.", "values": {"electron_frohlich_coupling": 0.76, "electron_polaron_binding_meV": 46, "electron_polaron_mass_m_e": 0.37, "hole_frohlich_coupling": null, "hole_polaron_binding_meV": null, "hole_polaron_mass_m_e": null, "mean_longitudinal_polar_phonon_meV": 60}, "structure": {"cell": {"a": 3.129, "c": 12.581}, "sites": [["Ag", "2d", "1/3", "2/3", 0.2575], ["In", "1a", 0, 0, 0], ["Ga", "1b", 0, 0, 0.5], ["O", "2d", "1/3", "2/3", 0.0915], ["O", "2d", "1/3", "2/3", 0.4242]], "relaxed_in": "r²SCAN", "starting_structure": "a calculated one from the Open Quantum Materials Database"}, "ground_state": {"method": "r²SCAN", "program": "dft", "energy_above_hull_meV_per_atom": 49, "magnetic_order": "none"}, "notes_on_the_results": {"notes": ["ε∞ is 5.35 and ε₀ is 10.0, and 1/ε∞ − 1/ε₀, as a mean over directions, is 0.0863. The longitudinal polar modes that screen most lie between 41 and 80 meV.", "Electrons, at Γ: the conductivity mass is 0.32, and α uses ⟨√m⟩² = 0.33. Summed over the polar modes, α is 0.76, and with a mean phonon of 60 meV the length √(ħ/2mω) is 13.9 Å. The polaron is bound by 46.1 meV, and its mass is 0.37.", "Holes, at M: their bands are flat in some direction, so they have no mass, and the model doesn't apply.", "With so narrow a calculated gap, ε∞ and a light band's mass can be far off, and the polarons' values with them."]}, "run_times": {"this_property": ["r²SCAN DFPT Γ-point phonons, permittivity and Born charges with their ground state (8 atoms, 225 k-points, further k-points of its own for the field's response): 2.6 min on 4 vCPUs (Intel Xeon Platinum 8488C).", "r²SCAN single point with band energies, 4 runs (8 atoms, 300 k-points): from 8 s (bands at 21 k-points) to 12 s (bands at 56 k-points) on 4 vCPUs (AMD EPYC), summing to 40 s.", "Together these used 13 vCPU-minutes."]}}